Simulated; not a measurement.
{"formula": "Ge4Te3Se", "space_group": "R3m", "property": "a calculation that gave no result", "of": {"calculation": "a search for hops corrected by DFT", "settings": {"ion": "Ge", "by": "vacancy", "directions": 1}}, "method": {"name": "a search for hops corrected by DFT, for the crystal as relaxed in r²SCAN+rVV10", "program": "UPET 0.3.1, and the DFT code"}, "notes": ["The remaining notes are on the crystal's structure and ground state.", "The ground state's two gaps alone don't show whether spin–orbit coupling has inverted the bands."], "caution": "The crystal's structure or ground state is in some doubt; see the notes after the results.", "structure": {"cell": {"a": 8.236, "c": 10.785}, "sites": [["Ge", "3a", 0, 0, 0], ["Ge", "9b", 0.1575, 0.8425, 0.3335], ["Te", "9b", 0.1664, 0.8336, 0.802], ["Se", "3a", 0, 0, 0.4559]], "relaxed_in": "r²SCAN+rVV10", "starting_structure": "an ordered model of a disordered alloy, made by putting other elements into a structure from the Materials Project or the Crystallography Open Database and relaxing it with the learned potential PET-OMat"}, "ground_state": {"method": "r²SCAN+rVV10", "program": "dft", "energy_above_hull_meV_per_atom": 47, "magnetic_order": "none"}, "notes_on_the_results": {"notes": ["No barrier is given for Ge by vacancies, since DFT didn't settle the saddle in 10 steps from the learned potential's structure. The search ran in the learned potential PET-OMat, in a supercell of 64 atoms that repeats every 11.9 Å, with the crystal's lattice held. The vacancy is made by removing Ge²⁺, against a uniform background charge. Ge has covalent bonds here, so a real vacancy may take a lower charge. As the potential relaxes it, without DFT, the vacancy is lowest at Ge2. It is 0.17 eV higher at Ge1. Energies are counted from the vacancy's lowest form, and the potential's values, with the same correction for the cell's size, are in brackets. Those come from structures that the potential relaxed and DFT didn't. The vacancy's hops calculated in r²SCAN+rVV10 are one from Ge2 to Ge2, of 4.34 Å along a, with its saddle at 1.20 eV (1.02); one from Ge2 to Ge2, of 3.89 Å along a, at 1.28 eV (0.93). DFT's steps broke off before they had settled the saddle at 1.28 eV, so that energy is only the last step's, and is no result. The potential's own energies, on structures that it relaxed and DFT didn't, give 1.02 eV. Taken as they stand, DFT's give a path in the ab plane at 1.28 eV, which includes +0.09 eV for the cell's size, from structures that the potential relaxed and DFT didn't. That figure comes from a run that broke down, so it is no result. Within one search, any second potential only recalculates the energies, with no atom moved, and its figures aren't given here.", "The remaining notes are on the crystal's structure and ground state.", "In r²SCAN+rVV10, a gap as narrow as this crystal's is often half the real one, or less."]}, "run_times": {"this_calculation": ["The learned potential PET-MAD, relaxations and nudged elastic bands for a vacancy's hops (63 atoms, at least 4 paths, minima and saddles relaxed again with 255 atoms): 8.2 min on 16 vCPUs (AMD EPYC).", "The learned potential PET-OMat, relaxations and nudged elastic bands for a vacancy's hops (63 atoms, at least 6 paths, minima and saddles relaxed again with 255 atoms): 5.0 min on 16 vCPUs (AMD EPYC).", "The learned potential PET-OMat, finite-difference Hessian to precondition DFT's steps, 3 runs (63 atoms): 34 to 36 s each on 4 vCPUs (Intel Xeon), summing to 1.7 min.", "r²SCAN+rVV10 single point, 15 runs (63 atoms, 4 k-points, charged cell): 17 to 24 s each on 16 vCPUs (AMD EPYC), summing to 5.1 min.", "Together these used 5.0 vCPU-hours."]}}